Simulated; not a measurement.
{"formula": "Ag5In", "space_group": "C2/m", "property": "relaxed structure and formation energy", "method": {"name": "r²SCAN", "program": "dft", "known_error": "On alloys and other crystals with few anions or none in our tests, it missed measured formation enthalpies by 0.05 eV per atom and volumes by 1.5% on average. Its competing phases and elements may have used any of our builds. Put on one zero, their energies agreed within 0.13 meV per atom in nine of ten, but about one magnetic run in fifty ended in another state."}, "notes": ["A learned potential took the relaxation's first steps, and DFT finished it. No distortion of lower symmetry was looked for, except any that an order of spins or orbitals brings, so the crystal may be unstable against one.", "The hull is built from a list of measured and predicted phases of these elements, in the same method. Most of those were relaxed by a learned potential and then loosely by DFT, which in a few left the potential's cell as it was.", "In our tests the cohesive energies of 22 transition metals missed by 0.4 eV per atom on average, and a compound carries its elements' errors in proportion.", "The states at the Fermi level are averaged over about 0.1 eV.", "A label such as Ag1 counts that element's sites, in the structure's order.", "The formation energy is relative to fcc Ag and tetragonal In.", "Our list of phases has no other structure of this formula, so none was compared."], "values": {"formation_energy_eV_per_atom": -0.04, "energy_above_hull_meV_per_atom": 0, "cohesive_energy_eV_per_atom": 2.83, "band_gap_eV": 0.0, "states_at_fermi_level_per_eV_per_atom": 0.28, "unenhanced_sommerfeld_coefficient_mJ_per_K2_per_mol_of_atoms": 0.65, "density_g_per_cm3": 10.07, "volume_Å3_per_atom": 17.98, "magnetic_order": "none", "dimensions_of_bonding": 3, "is_polar": false, "nearest_neighbours_Å": {"Ag–Ag": 2.92, "Ag–In": 2.93}, "neighbours": {"Ag1": "10 Ag at 2.94 Å and 2 In at 2.94 Å [cuboctahedron]", "Ag2": "10 Ag (2 at 2.92, 7 at 2.94 and 1 at 2.97 Å) and 2 In at 2.95 Å [cuboctahedron]", "Ag3": "3 In (2 at 2.93 and 1 at 2.95 Å) and 9 Ag at 2.94 Å [cuboctahedron]", "In": "12 Ag (4 at 2.93, 2 at 2.94 and 6 at 2.95 Å) [cuboctahedron]"}, "lowest_mixture_of_other_formulas": [{"formula": "Ag7In", "space_group": "Fm-3m", "share_of_atoms": 0.667, "formation_energy_eV_per_atom": -0.032, "structure_is_from": "Alexandria"}, {"formula": "Ag3In", "space_group": "Pmmn", "share_of_atoms": 0.333, "formation_energy_eV_per_atom": -0.054, "structure_is_by_analogy": true}], "energy_above_that_mixture_meV_per_atom": -1}, "structure": {"cell": {"a": 5.077, "b": 8.842, "c": 5.091, "beta": 109.24}, "sites": [["Ag", "2a", 0, 0, 0], ["Ag", "4g", 0, 0.3322, 0], ["Ag", "4h", 0, 0.1665, 0.5], ["In", "2d", 0, 0.5, 0.5]], "relaxed_in": "r²SCAN", "before_relaxation": {"source": "a calculated one from the Alexandria database", "space_group": "C2/m", "cell": {"a": 5.145, "b": 9.041, "c": 5.12, "beta": 110.16}, "sites": [["Ag", "2a", 0, 0, 0], ["Ag", "4g", 0, 0.3325, 0], ["Ag", "4h", 0, 0.1663, 0.5], ["In", "2d", 0, 0.5, 0.5]]}}, "notes_on_the_results": {"notes": ["The relaxed crystal is itself among the listed phases, one from Alexandria.", "No lower state came from starting with parallel spins."]}, "run_times": {"relaxation_and_ground_state": ["The learned potential PET-MAD, first guess at the structure, which DFT may not use (6 atoms): 9 s on 4 vCPUs (AMD EPYC).", "r²SCAN single point, 5 runs (6 atoms): from 9 s (288 k-points, light settings) to 22 s (768 k-points) on 4 vCPUs (AMD EPYC), summing to 70 s.", "r²SCAN relaxation, 2 runs (6 atoms, 6 steps): 12 s (360 k-points) and 16 s (768 k-points) on 16 vCPUs (AMD EPYC).", "r²SCAN single point with band energies (6 atoms, 8×8×8 k-mesh, bands at 631 k-points): 11 s on 16 vCPUs (AMD EPYC).", "Together these used 16 vCPU-minutes."]}}